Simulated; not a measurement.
{"material": "amorphous Sn₁₀Te₇₀Se₂₀", "family": "selector and phase-change alloys", "design": {"base": "Te", "second": "Sn", "second_percent": 10, "third": "Se", "third_percent": 20, "fourth": null, "fourth_percent": 0}, "nominal_atomic_percent": {"Se": 20.0, "Sn": 10.0, "Te": 70.0}, "method": "One cell of this glass, which learned potentials quenched from the melt and DFT then relaxed. One cell's values scatter about the glass's. The melts were cooled under a load, which was chosen to bring six trial glasses near their measured densities. So fast a quench leaves more disorder than a real glass has, and the composition may really crystallise or unmix. VASP then calculated the cells in r²SCAN+rVV10 at one k-point, without spin. A cell counts as relaxed if no force is over 0.15 eV/Å. A learned potential proposes how the ions follow a strain or a field, and directions in which it slides are pinned. That can leave one cell's modulus a fifth too high. The moduli are Voigt's averages, an upper bound. Neighbours are counted within 0.4 Å of the sum of their covalent radii but not across four-membered rings, and their means are over the atoms. The mean bond length averages each kind of bond's median. The formation energy is from the elements' crystals and molecules, whose runs had their own cutoff and k-meshes, with no correction. The electrons' responses are plain r²SCAN's. The spectrum is of independent electrons on a finer mesh, with the empty bands raised by HSE06's shift. Tauc's line is fitted where α is 100,000 to 400,000 per cm. The index is at 1550 nm, from that spectrum alone. The index leaves out the defects' absorption, below the Tauc gap or under 0.25 eV in r²SCAN. A nearly gapless cell's index can be a fifth from the others'.", "check_against_measurements": {"summary": "Against measurements on chalcogenide films and glasses, this method's mean error, and its root-mean-square error in a change, were: density 3% low and 4% (32 cases, and 1 with no value); Young's modulus 14% low and 20% (32 cases); index 7% high and 11% (18 cases); dielectric constant κ 4% high and 24% (8 cases, and 2 with no value); Tauc gap 22% low and 29% (27 cases). Over amorphous materials of all sorts, they were 1% high and 2% for 50 bond lengths, and 1% high and 13% for 53 coordination numbers. Between like materials the Tauc gap did no better than predicting no change. There were too few cases to judge dielectric constant κ. No formation energy or thermal conductivity was compared.", "properties": {"density": {"bar": "met", "least_change_taken_as_resolved": "10%"}, "Young's modulus": {"bar": "missed, with an error in a change of 20%, against a bar of 13% and 44% for predicting no change", "least_change_taken_as_resolved": "22%"}, "refractive index": {"bar": "missed, with an error in a change of 11%, against a bar of 3.5% and 22% for predicting no change", "least_change_taken_as_resolved": "13%"}, "mean bond length": {"bar": "missed, with an error in a change of 2.7% among films, against a bar of 2% and 22% for predicting no change", "least_change_taken_as_resolved": "4%"}, "mean coordination number": {"bar": "missed, with an error in a change of 13% (15% among films), against a bar of 10% and 69% for predicting no change", "least_change_taken_as_resolved": "17%"}}, "failed": {"Tauc gap, between like materials": "an error in a change of 29%, against a bar of 9% and 24% for predicting no change"}}, "atoms_in_the_cell": {"Se": 20, "Sn": 10, "Te": 70}, "density_g_per_cm3": 5.638, "youngs_modulus_gpa": 19.29, "mean_coordination": 2.42, "mean_bond_length_angstrom": 2.773, "formation_energy_ev_per_atom": 0.019, "bulk_modulus_gpa": 16.673, "shear_modulus_gpa": 7.378, "failures": [], "structure_from_the_learned_potential": {"cubic_cell_side_angstrom": 14.978, "positions_angstrom": {"Se": [[13.072, 1.813, 10.281], [4.646, 10.824, 13.505], [2.87, 5.742, 14.404], [5.659, 8.074, 0.793], [5.334, 7.398, 11.942], [0.869, 9.814, 4.305], [13.825, 4.808, 13.116], [2.365, 5.937, 7.205], [10.386, 0.353, 12.368], [9.409, 7.006, 1.279], [10.071, 4.229, 11.407], [8.591, 7.694, 12.181], [3.854, 2.134, 13.376], [3.309, 6.479, 3.295], [2.284, 9.639, 0.795], [2.928, 4.53, 10.516], [1.468, 0.13, 11.419], [12.141, 6.14, 9.052], [4.126, 2.818, 2.02], [6.712, 4.524, 14.513]], "Sn": [[6.014, 10.09, 11.347], [3.594, 8.411, 13.818], [1.391, 8.002, 2.538], [3.845, 1.412, 10.625], [4.612, 4.584, 12.656], [2.566, 3.872, 4.141], [7.574, 6.963, 14.458], [12.615, 4.36, 10.908], [3.3, 7.152, 9.825], [4.803, 5.482, 1.296]], "Te": [[13.727, 2.334, 2.936], [1.043, 10.441, 10.564], [8.147, 0.311, 9.824], [13.86, 7.949, 8.602], [8.274, 5.616, 7.944], [10.216, 2.738, 13.502], [8.525, 7.621, 5.06], [9.021, 12.61, 9.131], [11.728, 9.809, 3.082], [10.824, 3.782, 2.538], [5.306, 4.09, 5.387], [14.097, 6.699, 1.6], [12.03, 0.837, 8.017], [0.512, 3.229, 10.049], [8.632, 11.8, 12.508], [5.792, 9.581, 4.075], [6.682, 12.19, 1.076], [12.43, 13.222, 1.848], [10.174, 1.249, 1.524], [3.475, 12.966, 5.69], [9.238, 10.378, 14.832], [10.764, 7.886, 6.611], [9.402, 3.041, 8.312], [2.162, 9.741, 6.645], [14.874, 3.652, 6.701], [14.882, 6.553, 5.966], [0.377, 2.566, 12.798], [4.025, 7.687, 6.287], [13.815, 12.934, 4.99], [4.453, 13.872, 1.487], [7.599, 1.0, 2.642], [0.135, 0.788, 6.999], [1.251, 8.063, 11.98], [12.972, 13.594, 12.988], [12.098, 3.537, 6.268], [6.846, 4.508, 3.165], [0.166, 12.363, 7.503], [12.711, 9.998, 10.5], [13.376, 0.352, 0.2], [6.008, 10.812, 6.533], [2.914, 12.198, 3.004], [3.632, 10.474, 9.482], [8.301, 13.27, 3.105], [0.303, 4.156, 1.369], [8.675, 2.09, 5.716], [5.707, 4.838, 8.792], [4.686, 13.337, 8.795], [11.089, 7.418, 12.639], [14.696, 11.68, 1.491], [4.28, 0.608, 5.094], [11.796, 9.608, 14.26], [2.816, 13.331, 12.721], [6.963, 8.725, 8.271], [8.787, 14.166, 14.08], [12.188, 10.703, 5.632], [1.025, 0.769, 3.561], [6.627, 3.39, 10.943], [2.191, 1.335, 1.069], [0.052, 11.827, 13.681], [10.414, 14.883, 5.572], [2.82, 1.651, 7.238], [6.244, 0.93, 13.829], [12.232, 5.998, 4.774], [5.441, 14.086, 11.708], [11.056, 5.372, 0.163], [8.527, 12.8, 6.4], [9.531, 9.465, 8.936], [8.828, 9.827, 3.35], [12.707, 12.289, 8.897], [6.207, 0.569, 7.879]]}}, "structure_relaxed_by_dft": {"cubic_cell_side_angstrom": 15.104, "positions_angstrom": {"Se": [[13.337, 1.772, 10.263], [4.55, 10.919, 13.445], [2.963, 5.772, 14.489], [5.796, 8.124, 0.729], [5.506, 7.484, 11.966], [0.692, 9.919, 4.214], [14.003, 4.761, 13.155], [2.24, 5.903, 7.252], [10.533, 0.113, 12.497], [9.526, 6.856, 1.312], [10.191, 3.981, 11.423], [8.815, 7.73, 12.327], [3.988, 2.267, 13.453], [3.281, 6.57, 3.24], [2.404, 9.668, 0.762], [3.061, 4.635, 10.557], [1.687, 0.287, 11.143], [12.178, 6.056, 9.225], [4.117, 2.864, 2.055], [6.768, 4.559, 14.648]], "Sn": [[5.95, 10.282, 11.33], [3.735, 8.438, 13.9], [1.36, 8.129, 2.492], [4.186, 1.707, 10.647], [4.744, 4.734, 12.758], [2.452, 3.961, 4.012], [7.735, 6.966, 14.58], [12.739, 4.252, 11.038], [3.638, 7.234, 9.754], [4.867, 5.549, 1.306]], "Te": [[13.916, 2.256, 2.884], [1.128, 10.478, 10.955], [8.128, 0.47, 10.073], [13.906, 7.845, 8.758], [8.372, 5.55, 7.842], [10.268, 2.508, 13.545], [8.302, 8.174, 5.472], [9.042, 12.858, 9.396], [11.925, 9.765, 3.359], [10.897, 3.584, 2.46], [5.137, 4.179, 5.419], [14.233, 6.67, 1.632], [11.926, 0.894, 8.207], [0.614, 3.425, 9.92], [8.797, 11.644, 12.623], [5.756, 9.693, 4.477], [6.697, 12.257, 1.05], [12.695, 13.369, 1.878], [10.244, 1.071, 1.472], [3.59, 13.102, 5.7], [9.437, 10.331, 15.045], [10.825, 8.043, 6.892], [9.7, 2.859, 8.294], [1.982, 9.852, 6.656], [14.791, 3.813, 6.608], [15.019, 6.779, 6.377], [0.545, 2.503, 12.574], [3.851, 7.77, 6.193], [13.922, 13.019, 5.332], [4.424, 13.945, 1.344], [7.719, 0.894, 2.687], [15.083, 0.92, 6.58], [1.485, 7.976, 12.022], [13.224, 13.551, 13.072], [12.049, 3.873, 6.006], [6.834, 4.835, 3.364], [0.255, 12.479, 7.674], [12.425, 10.37, 10.672], [13.614, 0.229, 0.126], [5.885, 10.915, 6.997], [2.876, 12.443, 3.047], [3.378, 10.656, 9.344], [8.261, 13.29, 3.153], [0.368, 4.175, 1.34], [8.785, 2.005, 5.697], [5.844, 4.827, 8.717], [4.782, 13.535, 8.869], [11.277, 7.352, 12.816], [14.754, 11.551, 1.439], [4.222, 0.734, 5.403], [11.976, 9.531, 14.54], [2.849, 13.771, 12.717], [7.146, 8.682, 8.335], [8.785, 14.051, 14.111], [12.158, 10.796, 5.964], [1.094, 0.807, 3.588], [6.762, 3.551, 11.011], [2.251, 1.37, 1.008], [0.25, 11.906, 13.79], [10.35, 14.814, 5.672], [2.567, 1.696, 7.447], [6.286, 1.052, 13.911], [11.976, 6.395, 4.788], [5.6, 14.366, 11.751], [11.112, 5.201, 0.133], [8.432, 12.935, 6.693], [9.734, 9.672, 9.415], [9.143, 9.896, 3.337], [12.774, 12.406, 8.871], [6.218, 0.703, 8.044]]}}, "run_times": ["melt and quench on a learned NEP in LAMMPS, and an anneal on PET-MAD-S 1.6, 6 runs (100 atoms): 860 to 956 s each on 4 vCPUs (AMD EPYC).", "r²SCAN+rVV10 relaxation in VASP, 6 runs (100 atoms): 1,383 to 3,177 s each on 16 vCPUs (AMD EPYC, Intel Xeon).", "r²SCAN response to a field in VASP, with no result, 2 runs: 87 to 9,646 s each on 16 vCPUs (AMD EPYC, Intel Xeon).", "r²SCAN+rVV10 elastic constants in VASP, 6 runs (100 atoms): 989 to 2,706 s each on 16 vCPUs (AMD EPYC, Intel Xeon).", "HSE06 levels in VASP, 4 runs (100 atoms): 218 to 269 s each on 16 vCPUs (AMD EPYC).", "r²SCAN optical spectrum in VASP, 4 runs (100 atoms): 493 to 1,011 s each on 16 vCPUs (AMD EPYC, Intel Xeon).", "r²SCAN response to a field in VASP, 2 runs (100 atoms): 4,879 to 8,504 s each on 16 vCPUs (AMD EPYC).", "r²SCAN+rVV10 force constants in VASP (100 atoms): 786 s on 16 vCPUs (Intel Xeon)."]}